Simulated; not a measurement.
{"formula": "V2Ni8As", "space_group": "C2/m", "property": "Bader charges", "method": {"name": "r²SCAN, with Bader's analysis of the density", "program": "our DFT code", "known_error": "In our tests on over 100 crystals, our DFT code's and VASP's mean charges of an element differed by 0.01 e in the median, and by about 0.3 e at most, in perchlorates, where our DFT code's match a calculation with all the electrons."}, "notes": ["Sites are numbered by element in the order of the structure's list, and are given only where an element's atoms differ by 0.05 e or more.", "A Bader charge is not an oxidation state: in a salt it's usually smaller, and in an alloy it also counts how the atoms share the space.", "Our own script averages the atoms' charges, and gives any maximum of the density on a bond between two like atoms of a non-metal or metalloid to those atoms.", "Electrons between the atoms, as in an electride, count as an atom's unless the density has a maximum there."], "caution": "The crystal's structure or ground state is in some doubt; see the notes after the results.", "values": {"mean_charges_e": {"V": 1.07, "Ni": -0.24, "As": -0.24}, "charges_of_unlike_sites_e": {"Ni1": -0.29, "Ni2": -0.27, "Ni3": -0.3, "Ni4": -0.09}, "mean_basin_volumes_Å3": {"V": 9.3, "Ni": 11.2, "As": 14.3}}, "structure": {"cell": {"a": 12.742, "b": 3.574, "c": 5.58, "beta": 105.01}, "sites": [["V", "4i", 0.2791, 0, 0.3501], ["Ni", "4i", 0.0921, 0, 0.4521], ["Ni", "4i", 0.1791, 0, 0.9101], ["Ni", "4i", 0.3547, 0, 0.8086], ["Ni", "4i", 0.4573, 0, 0.2727], ["As", "2a", 0, 0, 0]], "relaxed_in": "r²SCAN", "starting_structure": "a calculated one from the Alexandria database"}, "ground_state": {"method": "r²SCAN", "program": "our DFT code", "energy_above_hull_meV_per_atom": 92, "magnetic_order": "antiferromagnetic"}, "notes_on_the_results": {"notes": ["The remaining notes are on the crystal's structure and ground state.", "DFT often gives a metal weak moments that the real one lacks, so this one's may not be real."]}, "run_times": {"this_property": ["Our DFT code, r²SCAN single point with Bader charges (22 atoms, 432 k-points, spin-polarised): 2.6 min on 16 vCPUs (AMD EPYC)."]}}